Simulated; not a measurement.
{"formula": "NaLi3SiO4", "space_group": "I4_1/a", "property": "Bader charges", "method": {"name": "r²SCAN, with Bader's analysis of the density", "program": "our DFT code", "known_error": "In our tests on over 100 crystals, our DFT code's and VASP's mean charges of an element differed by 0.01 e in the median, and by about 0.3 e at most, in perchlorates, where our DFT code's match a calculation with all the electrons."}, "notes": ["A Bader charge is not an oxidation state: in a salt it's usually smaller, and in an alloy it also counts how the atoms share the space.", "Our own script averages the atoms' charges, and gives any maximum of the density on a bond between two like atoms of a non-metal or metalloid to those atoms.", "The remaining notes are on the crystal's structure and ground state.", "The gap in r²SCAN is typically 20 to 30% too narrow, by our tests."], "structure": {"origin_choice": 2, "cell": {"a": 10.731, "c": 12.571}, "sites": [["Na", "16f", 0.2214, 0.0136, 0.4046], ["Li", "16f", 0.0003, 0.385, 0.3212], ["Li", "16f", 0.0201, 0.092, 0.056], ["Li", "16f", 0.03, 0.0895, 0.5632], ["Si", "16f", 0.0383, 0.0691, 0.8054], ["O", "16f", 0.0397, 0.3982, 0.9138], ["O", "16f", 0.0519, 0.4234, 0.7009], ["O", "16f", 0.0829, 0.4235, 0.1834], ["O", "16f", 0.0951, 0.4138, 0.453]], "relaxed_in": "r²SCAN", "starting_structure": "a measured one from the Crystallography Open Database"}, "values": {"mean_charges_e": {"Na": 0.88, "Li": 0.89, "Si": 3.29, "O": -1.71}, "mean_basin_volumes_Å3": {"Na": 8.6, "Li": 3.0, "Si": 2.8, "O": 17.6}}, "ground_state": {"method": "r²SCAN", "program": "our DFT code", "energy_above_hull_meV_per_atom": 0, "magnetic_order": "none"}, "run_times": {"this_property": ["Our DFT code, r²SCAN single point with Bader charges (72 atoms, 4×4×4 k-mesh): 35 s on 16 vCPUs (AMD EPYC)."]}}